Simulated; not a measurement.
{"formula": "Lu2S3", "space_group": "R-3c", "property": "dielectric response", "method": {"name": "r²SCAN perturbation theory, at 0 K", "program": "dft", "known_error": "In our tests against measurements, in r²SCAN, electronic permittivities of main-group and closed-shell compounds were typically 4% too high (65 crystals), and static ones under 20 were 4% off (85, mostly measured at room temperature)."}, "notes": ["The indices and the reflectance, at normal incidence, hold well below the gap and above the vibrations, and the polarisability is by Clausius and Mossotti's relation. A single permittivity is a mean over directions, and the single index and the reflectance follow from the mean electronic permittivity. The principal indices are listed lowest first, and the birefringence is their spread.", "Tensors have x along a and y in the plane of a and b, and a Born tensor is that of the atom at its site's listed position, with a row for each direction of the field.", "The listed frequencies are harmonic, at Γ and transverse, with each degenerate set given once. Stability away from Γ wasn't calculated.", "The remaining notes are on the crystal's structure and ground state.", "A real form can lie above another if it is made at high pressure or temperature. DFT can also misrank two forms, as r²SCAN puts rutile above anatase, and hcp Co above bcc.", "The gap in r²SCAN is typically 20 to 30% too narrow, by our tests."], "caution": "Some of these results are doubtful; see the notes after them.", "values": {"static_permittivity": 14.9, "electronic_permittivity": 5.79, "ionic_permittivity": 9.12, "refractive_index": 2.41, "principal_refractive_indices": [2.395, 2.411, 2.411], "birefringence": 0.016, "reflectance_below_the_gap": 0.17, "electronic_polarisability_Å3_per_formula_unit": 17.4, "static_permittivity_tensor": [[15.0, 0, 0], [0, 15.0, 0], [0, 0, 14.8]], "electronic_permittivity_tensor": [[5.81, 0, 0], [0, 5.81, 0], [0, 0, 5.74]], "born_charges_e": [{"site": "Lu", "mean": 3.9, "tensor": [[3.95, 0.21, 0], [-0.21, 3.95, 0], [0, 0, 3.79]]}, {"site": "S", "mean": -2.6, "tensor": [[-2.86, 0, 0], [0, -2.4, 0.81], [0, 1.0, -2.53]]}], "infrared_active_frequencies_cm-1": [94, 156, 167, 236, 249, 283], "permittivity_that_each_adds": [0.33, 1.84, 3.15, 2.49, 1.19, 0.12], "other_optical_frequencies_cm-1": [71, 86, 92, 135, 156, 157, 184, 246, 275, 307, 314, 341], "highest_polar_longitudinal_frequency_cm-1": 338}, "measured": ["Measured on Lu2S3 (R-3c): highest zone-centre phonon 312 cm⁻¹ (doped, highest Raman peak)."], "structure": {"cell": {"a": 6.715, "c": 18.195}, "sites": [["Lu", "12c", 0, 0, 0.1512], ["S", "18e", 0.3045, 0, 0.25]], "relaxed_in": "r²SCAN", "starting_structure": "a calculated one from the Materials Project"}, "ground_state": {"method": "r²SCAN", "program": "dft", "energy_above_hull_meV_per_atom": 16, "magnetic_order": "none"}, "notes_on_the_results": {"notes": ["The k-mesh may be coarse for the vibrations. It wasn't refined further, since a small error in their forces would change the static permittivity by under 4%.", "Of the 9.12 that the ions add to the mean permittivity, 3.15 comes from the vibration at 167 cm⁻¹ (kinetic energy 84% S and 16% Lu), 2.49 from that at 236 cm⁻¹ (91% S) and 1.84 from that at 156 cm⁻¹ (85% S and 15% Lu). The lowest vibration that adds 0.1 or more is at 94 cm⁻¹ (95% Lu), and adds 0.33. The polar vibrations' mean frequency, weighted by what each adds and taken over inverse squares, is 177 cm⁻¹.", "The lowest optical vibration's kinetic energy is 90% Lu, and the highest one's 100% S.", "The structure's symmetry forbids piezoelectricity.", "The remaining notes are on the crystal's structure and ground state.", "The crystal lies 16 meV per atom above another structure of this formula, one built by analogy with a form of Sc₂S₃, in space group Fddd."]}, "run_times": {"this_property": ["r²SCAN DFPT Γ-point phonons, permittivity and Born charges with their ground state (10 atoms, 50 k-points, further k-points of its own for the field's response): 30 s on 16 vCPUs (AMD EPYC)."]}}